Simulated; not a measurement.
{"formula": "C10H14CdN8O2", "space_group": "P-1", "property": "spin–orbit splittings at the band edges", "method": {"name": "r²SCAN with spin–orbit coupling", "program": "dft", "known_error": "In our tests on 11 semiconductors with no atom heavier than tellurium, r²SCAN's split-off energies were typically 5% under the measured ones (in Carrier and Wei, arXiv:cond-mat/0403409), while its gaps are usually too narrow, and its spin splittings have had only one test against measurement (Sakano et al., arXiv:1205.3005)."}, "notes": ["The bands, and so the gap, were made self-consistent with spin–orbit coupling, with no atom moved.", "The crystal has an inversion, which with time reversal keeps every level twofold, so no band's spins are split.", "Coordinates of k are in the reciprocal axes of the conventional cell.", "The remaining notes are on the crystal's structure and ground state.", "The gap in r²SCAN+rVV10 is typically 20 to 30% too narrow, by our tests."], "values": {"r²SCAN_gap_without_the_coupling_eV": 5.01, "r²SCAN_gap_with_the_coupling_eV": 5.01, "valence_top_at": "near k = (−0.25, 0.33, 0.25)", "conduction_bottom_at": "near k = (0.44, 0.18, −0.42)", "valence_spin_splitting_meV": 0, "valence_spin_splitting_coefficient_α_eV_Å": 0, "conduction_spin_splitting_meV": 0, "conduction_spin_splitting_coefficient_α_eV_Å": 0}, "structure": {"cell": {"a": 6.325, "b": 7.507, "c": 8.085, "alpha": 98.9, "beta": 104.1, "gamma": 104.77}, "sites": [["Cd", "1a", 0, 0, 0], ["C", "2i", 0.1452, 0.8107, 0.5404], ["C", "2i", 0.2047, 0.6296, 0.9028], ["C", "2i", 0.2535, 0.3365, 0.8645], ["C", "2i", 0.457, 0.1235, 0.2981], ["C", "2i", 0.4018, 0.6794, 0.4057], ["O", "2i", 0.258, 0.1322, 0.2764], ["N", "2i", 0.1627, 0.762, 0.9663], ["N", "2i", 0.258, 0.1876, 0.8899], ["N", "2i", 0.257, 0.4942, 0.8202], ["N", "2i", 0.3723, 0.7939, 0.5552], ["H", "2i", 0.0233, 0.6718, 0.5231], ["H", "2i", 0.0903, 0.8686, 0.4272], ["H", "2i", 0.1486, 0.9048, 0.6582], ["H", "2i", 0.3003, 0.5313, 0.3834], ["H", "2i", 0.4184, 0.3111, 0.5691], ["H", "2i", 0.3445, 0.7304, 0.2884], ["H", "2i", 0.5047, 0.0433, 0.1953]], "relaxed_in": "r²SCAN+rVV10", "starting_structure": "a measured one from the Crystallography Open Database"}, "ground_state": {"method": "r²SCAN+rVV10", "program": "dft", "energy_above_hull_meV_per_atom": 215, "magnetic_order": "none"}, "notes_on_the_results": {"notes": ["Without the coupling, the valence edge at Γ has three levels within 281 meV. With it, the second pair of levels there lies 131 meV lower than the first, and the third 281 meV lower. The closest fit to one threefold level has a split-off energy of 2.5 meV. That doesn't count as a value, since unrelated levels can fit so small an energy by chance.", "Without the coupling, the conduction edge isn't a threefold level that lies clear of the other bands, so it gets no split-off energy.", "The remaining notes are on the crystal's structure and ground state.", "Its volume ends 10% smaller and its cell's c ends 6% shorter than in the measured structure from which it began. The calculation leaves out thermal and zero-point expansion."]}, "run_times": {"this_property": ["r²SCAN single point, 2 runs (35 atoms): 6 s (36 k-points) and 13 s (120 k-points) on 16 vCPUs (AMD EPYC).", "r²SCAN single point with band energies, 2 runs (35 atoms, 36 k-points): 9 s (bands at 38 k-points) and 20 s (bands at 145 k-points) on 16 vCPUs (AMD EPYC).", "r²SCAN+SOC single point with band energies (35 atoms, 36 k-points, with a search for the band edges over many further k-points): 22 s on 16 vCPUs (AMD EPYC).", "Together these used 19 vCPU-minutes."]}}